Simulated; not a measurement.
{"formula": "Ba2Sb3", "space_group": "Immm", "property": "optical response and colour of a metal", "method": {"name": "r²SCAN+rVV10", "program": "dft", "known_error": "In our tests on 21 metals, its reflectance near 633 nm missed the measured one by 4 percentage points in the median, but by 19 to 28 in copper, TiN and AuAl₂, and in an earlier test by 38 in VN."}, "notes": ["The spectrum is that of independent particles, without local fields or spin–orbit coupling. The free electrons' damping isn't calculated, but taken as 0.1 eV. The transitions between bands are smeared by 0.1 eV, and their lifetimes, which would smooth peaks and dips, are left out.", "The lowest plasmon is taken as the first energy at which ε₁ rises through zero with an ε₂ under 2, or under 5 if that zero is sharp. The strongest peak of energy loss can lie far higher. Over 8 eV ε₁ often grazes zero, so the plasmon can be many eV wide, and another zero could have counted. Its energy hasn't been tested against measurement."], "caution": "The crystal's structure or ground state is in some doubt; see the notes after the results.", "values": {"unscreened_plasma_energy_of_free_electrons_eV": 3.8, "least_unscreened_plasma_energy_over_polarisations_eV": 0.71, "polarisation_of_plasmon_and_onset": "along b", "lowest_plasmon_eV": 10.89, "interband_onset_eV": null, "reflectance_percent": {"450 nm": 48, "550 nm": 47, "633 nm": 49, "650 nm": 49}, "permittivity_at_633_nm": {"ε1": 2.9, "ε2": 12}, "interband_ε2": {"0.5 eV": 6.0, "0.75 eV": 7.1, "1 eV": 11, "1.25 eV": 16, "1.5 eV": 17, "2 eV": 12, "3 eV": 11, "5 eV": 6.5}, "colour_CIELAB": {"L*": 75, "a*": 2, "b*": 0, "C*": 2}, "sunlight_absorbed_by_an_opaque_piece_percent": 52, "daylight_through_a_10_nm_film_percent": 32, "width_of_hyperbolic_range_eV": 0.45, "absorption_of_a_small_sphere_in_water_um2_per_um3": {"400 to 700 nm": 13, "700 to 1350 nm": 3.5}, "mean_interband_ε2_from_800_to_2500_nm": 12}, "structure": {"cell": {"a": 4.636, "b": 7.645, "c": 10.079}, "sites": [["Ba", "4i", 0, 0, 0.275], ["Sb", "2b", 0, 0.5, 0.5], ["Sb", "4g", 0, 0.297, 0]], "relaxed_in": "r²SCAN+rVV10", "starting_structure": "a calculated one from the Alexandria database"}, "ground_state": {"method": "r²SCAN+rVV10", "program": "dft", "energy_above_hull_meV_per_atom": 39, "magnetic_order": "none"}, "notes_on_the_results": {"notes": ["A reflectance is a flat surface's at normal incidence, and the colour is that of its mirror reflection in daylight. They and ε are means over polarisations. The film is free-standing, and the sunlight is AM1.5G. The sphere is far smaller than the wavelength, and a value for a range is a mean over photon energy.", "The crystal is so anisotropic that the film is calculated from the whole tensor of ε, and not from its mean. The film's value is the daylight that passes through flat grains which are much wider than the wavelength, averaged over all their orientations, for unpolarised light that falls face on. A single crystal 10 nm thick would pass 23 to 39%, depending on its orientation. A film whose grains are far smaller than its thickness would pass 32%, by Bruggeman's effective medium. We haven't tested either model of the grains against a measured film, and grains of a size between them can give a value outside both.", "The free electrons' plasma energy is 3.80 eV (2.9 along a, 5.9 along b and 0.7 along c). The plasmon is given for light polarised along b, where the crystal conducts best. That polarisation's ε₁ first rises through zero at 1.07 eV, but with an ε₂ of 24 that is too damped to count as a plasmon. The lowest zero that is sharp, or has little loss, is the plasmon at 10.89 eV.", "Up to 8 eV, the mean ε₂ of the transitions between bands has local peaks of 20 at 1.4 eV and 13 at 2.6 eV. For light polarised along b, the ε₂ of the transitions between bands is already over 1 at 0.3 eV, the lowest energy that is looked at, so no onset is given. A clear window, in which it stays under 1 just above the plasmon, is looked for only where the plasmon lies under 5 eV.", "At 633 nm, by axis, ε is 10 + 16i along a, −14 + 16i along b and 12 + 5.7i along c. Depending on the polarisation, it reflects 44% along a, 70% along b and 33% along c, a contrast of 37 points.", "The absorption of a small sphere of it in water has no strong, clear peak between 0.5 and 5 eV, but rises to 76 μm² per μm³ by 5 eV. The sphere's plasmon needs ε₁ near −3.5 and a small ε₂.", "From 0.40 eV to 0.85 eV the crystal is hyperbolic: ε₁ is negative for one polarisation and positive for another, and in both larger in size than ε₂. The loss matters least at 0.55 eV, where ε is −5.8 + 7.9i along a, −86 + 31i along b and 7.6 + 2.7i along c. Its lower end is set by the positive ε₁, and just beyond it ε is 5.6 + 5.6i along c. Its upper end is set by the negative ε₁, and just beyond it ε is −19 + 19i along b.", "The remaining notes are on the crystal's structure and ground state.", "The crystal lies 39 meV per atom above another structure of this formula, one from the Materials Project in space group P2_1/c."]}, "run_times": {"this_property": ["r²SCAN+rVV10 single point with independent-particle optics (5 atoms, 360 k-points, 91 bands, k·p interpolation between the k-points): 74 s on 4 vCPUs (Intel Xeon)."]}}